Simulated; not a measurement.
{"formula": "Pd2Ag2Zn", "space_group": "I4/mmm", "property": "Bader charges", "method": {"name": "r²SCAN, with Bader's analysis of the density", "program": "our DFT code", "known_error": "In our tests on over 100 crystals, our DFT code's and VASP's mean charges of an element differed by 0.01 e in the median, and by about 0.3 e at most, in perchlorates, where our DFT code's match a calculation with all the electrons."}, "notes": ["A Bader charge is not an oxidation state: in a salt it's usually smaller, and in an alloy it also counts how the atoms share the space.", "Our own script averages the atoms' charges, and gives any maximum of the density on a bond between two like atoms of a non-metal or metalloid to those atoms.", "Electrons between the atoms, as in an electride, count as an atom's unless the density has a maximum there."], "values": {"mean_charges_e": {"Pd": -0.31, "Ag": 0.06, "Zn": 0.51}, "mean_basin_volumes_Å3": {"Pd": 16.6, "Ag": 16.6, "Zn": 10.8}}, "structure": {"cell": {"a": 2.934, "c": 17.934}, "sites": [["Pd", "4e", 0, 0, 0.4136], ["Ag", "4e", 0, 0, 0.1945], ["Zn", "2a", 0, 0, 0]], "relaxed_in": "r²SCAN", "starting_structure": "a calculated one from the Alexandria database"}, "ground_state": {"method": "r²SCAN", "program": "our DFT code", "energy_above_hull_meV_per_atom": 0, "magnetic_order": "none"}, "run_times": {"this_property": ["Our DFT code, r²SCAN single point with Bader charges (5 atoms, 1,152 k-points): 14 s on 4 vCPUs (AMD EPYC)."]}}